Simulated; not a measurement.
{"formula": "Hf4BTe5", "space_group": "C2/m", "property": "Bader charges", "method": {"name": "r²SCAN+rVV10, with Bader's analysis of the density", "program": "our DFT code", "known_error": "In our tests on over 100 crystals, our DFT code's and VASP's mean charges of an element differed by 0.01 e in the median, and by about 0.3 e at most, in perchlorates, where our DFT code's match a calculation with all the electrons."}, "notes": ["Sites are numbered by element in the order of the structure's list, and are given only where an element's atoms differ by 0.05 e or more.", "A Bader charge is not an oxidation state: in a salt it's usually smaller, and in an alloy it also counts how the atoms share the space.", "Our own script averages the atoms' charges, and gives any maximum of the density on a bond between two like atoms of a non-metal or metalloid to those atoms.", "Electrons between the atoms, as in an electride, count as an atom's unless the density has a maximum there.", "The values leave out spin–orbit coupling."], "values": {"mean_charges_e": {"Hf": 1.71, "B": -2.27, "Te": -0.91}, "charges_of_unlike_sites_e": {"Te1": -0.92, "Te2": -0.95, "Te3": -0.87}, "mean_basin_volumes_Å3": {"Hf": 14.5, "B": 18.7, "Te": 34.3}}, "structure": {"cell": {"a": 17.276, "b": 3.728, "c": 7.893, "beta": 102.22}, "sites": [["Hf", "4i", 0.1408, 0, 0.0696], ["Hf", "4i", 0.4989, 0, 0.2063], ["B", "2a", 0, 0, 0], ["Te", "2c", 0, 0, 0.5], ["Te", "4i", 0.3281, 0, 0.1826], ["Te", "4i", 0.334, 0, 0.6549]], "relaxed_in": "r²SCAN+rVV10", "starting_structure": "a calculated one from the Alexandria database"}, "ground_state": {"method": "r²SCAN+rVV10", "program": "our DFT code", "energy_above_hull_meV_per_atom": 63, "magnetic_order": "none"}, "run_times": {"this_property": ["Our DFT code, r²SCAN+rVV10 single point with Bader charges (10 atoms, 392 k-points): 30 s on 16 vCPUs (Intel Xeon)."]}}